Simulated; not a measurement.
{"formula": "ZrRh4Zn3", "space_group": "R-3m", "property": "electric field gradients and quadrupole couplings", "method": {"name": "r²SCAN", "program": "our DFT code", "known_error": "In our tests on 74 crystals, 83 quadrupole couplings of various elements lay typically 10% from the measured ones, and within 25% four times in five, though small ones can be far off."}, "notes": ["The gradients are for atoms at rest. Vzz is the tensor's principal value of largest size. A coupling is the size of eQVzz/h, for the isotope's tabulated quadrupole moment Q (Stone, IAEA, INDC(NDS)-0833, 2021). A site's number counts its element's sites in the structure's order."], "caution": "Some of these results are doubtful; see the notes after them.", "values": {"sites": {"Zr": {"Vzz_1e21_V_per_m2": -0.05, "asymmetry": 0.0, "isotope": "91Zr", "quadrupole_coupling_size_MHz": 0.193, "highest_NQR_line_MHz": 0.058}, "Rh1": {"Vzz_1e21_V_per_m2": 3.5, "asymmetry": 0.0}, "Rh2": {"Vzz_1e21_V_per_m2": -2.89, "asymmetry": 0.0}, "Zn1": {"Vzz_1e21_V_per_m2": -0.72, "asymmetry": 0.0, "Vzz_axis": "along c (towards a neighbouring Rh)", "isotope": "67Zn", "quadrupole_coupling_size_MHz": 2.13, "highest_NQR_line_MHz": 0.638}, "Zn2": {"Vzz_1e21_V_per_m2": 0.08, "asymmetry": 0.0, "Vzz_axis": "along c (towards a neighbouring Rh)", "isotope": "67Zn", "quadrupole_coupling_size_MHz": 0.238, "highest_NQR_line_MHz": 0.071}}}, "structure": {"cell": {"a": 4.337, "c": 21.101}, "sites": [["Zr", "3a", 0, 0, 0], ["Rh", "6c", 0, 0, 0.1271], ["Rh", "6c", 0, 0, 0.3783], ["Zn", "3b", 0, 0, 0.5], ["Zn", "6c", 0, 0, 0.2492]], "relaxed_in": "r²SCAN", "starting_structure": "a calculated one from the Alexandria database"}, "ground_state": {"method": "r²SCAN", "program": "our DFT code", "energy_above_hull_meV_per_atom": 20, "magnetic_order": "none"}, "repeats": [{"of": "a calculation of field gradients", "report": ["Electric field gradients at Zn, by VASP in r²SCAN, for the crystal at rest. Vzz is the tensor's principal value of largest size, in 10²¹ V/m², and η its asymmetry. C_Q is the size of eQVzz/h, for ⁶⁷Zn, which has spin 5/2 and Q = +122 mb. Every atom is held where it was in our DFT code's calculation of the field gradients.", "Zn1: Vzz = −0.81 along c (towards a neighbouring Rh) and η = 0, so ⁶⁷Zn has C_Q = 2.40 MHz and its highest NQR line at 0.719 MHz.", "Zn2: Vzz = +0.055 along c (towards a neighbouring Rh) and η = 0, so ⁶⁷Zn has C_Q = 0.163 MHz and its highest NQR line at 0.049 MHz. A coarser mesh of k-points changes it by 11%.", "Of these sites Zn1 counts, since its gradient is the largest.", "Vzz at other sites: Zr under 0.005 in size, Rh1 +3.19, Rh2 −2.67.", "In our tests in r²SCAN, gradients of under 10²¹ V/m² differed between the two codes by 0.09 × 10²¹ or more at one site in ten.", "The number of sites follows from the structure, which the repeat holds, so it isn't checked."]}], "notes_on_the_results": {"notes": ["At Zn2, a coarser mesh of k-points changes the gradient by 7%.", "At Zr, Rh1 and Rh2, a coarser mesh of k-points may change the gradient by up to a quarter, or by 0.04 × 10²¹ V/m² where it is small.", "The remaining notes are on the crystal's structure and ground state.", "The crystal lies 20 meV per atom above another structure of this formula, one from OQMD in space group P4/mmm."]}, "run_times": {"this_property": ["Our DFT code, r²SCAN single point with electric field gradients (8 atoms, 4,000 k-points): 20 s on 16 vCPUs (AMD EPYC).", "Our DFT code, r²SCAN single point with electric field gradients (8 atoms, 1,728 k-points): 28 s on 4 vCPUs (AMD EPYC).", "Together these used 7.2 vCPU-minutes."]}}